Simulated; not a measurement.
{"formula": "La2AgIrO6", "space_group": "R-3", "property": "relaxed structure and formation energy", "method": {"name": "r²SCAN", "program": "Our DFT code, and our DFT code for spin–orbit coupling, in r²SCAN's locally collinear form", "known_error": "On oxides and halides in our tests, it missed measured formation enthalpies by 0.07 eV per atom and volumes by 1% on average. Its competing phases and elements may have used any of our builds. Put on one zero, their energies agreed within 0.13 meV per atom in nine of ten, but about one magnetic run in fifty ended in another state."}, "notes": ["A learned potential took the relaxation's first steps, and DFT finished it. No distortion of lower symmetry was looked for, except any that an order of spins or orbitals brings, so the crystal may be unstable against one.", "The values with spin–orbit coupling rest on a further run, with no atom moved and the spins started along c. All the others leave it out. In our tests on six compounds, our DFT code and VASP differed by 0.01 eV per atom on average in the coupling's effect on the formation energy.", "The hull is built from a list of measured and predicted phases of these elements, in the same method. Most of those were relaxed by a learned potential and then loosely by DFT, which in a few left the potential's cell as it was.", "In our tests the cohesive energies of 22 transition metals missed by 0.4 eV per atom on average, and a compound carries its elements' errors in proportion.", "Through its 6 O, Ag shares faces with 2 La, edges with 6 La, and corners with 6 Ir. Through its 9 O, La shares faces with 1 Ag and 1 Ir, edges with 3 Ag, 6 La and 3 Ir, and corners with 6 La. Through its 6 O, Ir shares faces with 2 La, edges with 6 La, and corners with 6 Ag.", "The formation energy is relative to fcc Ag, double hcp La, fcc Ir and O₂ molecules.", "Our list of phases has no other structure of this formula, so none was compared.", "Its gap is called direct or indirect in the zone of the magnetic cell, which is twice as large as the crystal's primitive cell and folds its bands.", "Its two gaps alone don't show whether spin–orbit coupling has inverted the bands.", "The magnetic orders were compared without spin–orbit coupling, which is strong on Ir, and can change which is lowest.", "r²SCAN can choose the wrong magnetic order, or give one to a crystal that really has none."], "caution": "Some of these results are doubtful; see the notes after them.", "structure": {"cell": {"a": 6.017, "c": 13.226}, "sites": [["Ag", "3a", 0, 0, 0], ["La", "6c", 0, 0, 0.2594], ["Ir", "3b", 0, 0, 0.5], ["O", "18f", 0.0348, 0.288, 0.5832]], "relaxed_in": "r²SCAN", "before_relaxation": {"source": "a calculated one from the Alexandria database", "space_group": "R-3", "cell": {"a": 6.063, "c": 13.621}, "sites": [["Ag", "3a", 0, 0, 0], ["La", "6c", 0, 0, 0.265], ["Ir", "3b", 0, 0, 0.5], ["O", "18f", 0.0267, 0.2812, 0.5848]]}}, "values": {"formation_energy_eV_per_atom": -2.168, "energy_above_hull_meV_per_atom": 62, "cohesive_energy_eV_per_atom": 5.66, "band_gap_eV": 0.19, "gap_is_direct": false, "least_direct_gap_eV": 0.28, "density_g_per_cm3": 8.1, "volume_Å3_per_atom": 13.82, "magnetic_order": "antiferromagnetic", "kind_of_order_is_decided_in_this_method": true, "net_moment_μB_per_formula_unit": 0.0, "formation_energy_with_spin_orbit_eV_per_atom": -2.183, "band_gap_with_spin_orbit_eV": 0.32, "dimensions_of_bonding": 3, "is_polar": false, "nearest_neighbours_Å": {"Ir–O": 1.97, "Ag–O": 2.35, "La–O": 2.37}, "neighbours": {"Ag": "6 O at 2.35 Å and 2 La at 3.43 Å [AgO₆ octahedron, angles 80 to 100°]", "La": "9 O (3 at 2.37, 3 at 2.65 and 3 at 3.12 Å), 1 Ir at 3.18 Å and 1 Ag at 3.43 Å [3 more O at 3.68 Å]", "Ir": "6 O at 1.97 Å [IrO₆ octahedron]", "O": "1 Ir at 1.97 Å, 1 Ag at 2.35 Å and 3 La (1 at 2.37, 1 at 2.65 and 1 at 3.12 Å)"}, "shortest_distances_of_other_pairs_Å": {"La–La": 3.99}, "lowest_mixture_of_other_formulas": [{"formula": "La2IrO6", "space_group": "P2_1/c", "share_of_atoms": 0.514, "formation_energy_eV_per_atom": -2.475, "structure_is_from": "Alexandria"}, {"formula": "La5Ir2O12", "space_group": "C2/m", "share_of_atoms": 0.271, "formation_energy_eV_per_atom": -2.809, "structure_is_from": "Alexandria"}, {"formula": "Ag3O", "space_group": "P-31m", "share_of_atoms": 0.133, "formation_energy_eV_per_atom": -0.128, "structure_is_from": "the Materials Project"}, {"formula": "La3Ir3O11", "space_group": "Pn-3", "share_of_atoms": 0.081, "formation_energy_eV_per_atom": -2.205, "structure_is_from": "the Materials Project"}], "energy_above_that_mixture_meV_per_atom": 62}, "repeats": [{"of": "relaxation and ground state", "report": ["VASP relaxed La₂AgIrO₆ again in r²SCAN, from our DFT code's structure but with its own starting spins, with VASP's own PAW files and energies of the elements. Our DFT code's values are in brackets.", "It has space group R-3, with a = 6.017 Å (6.017 Å), c = 13.234 Å (13.226 Å), and no atom shifted by more than 0.003 Å within the cell.", "Formation energy: −2.181 eV per atom (−2.168).", "Volume: 13.83 Å³ per atom (13.82).", "Gap: 0.20 eV (0.19).", "Net moment: 0.00 μB per formula unit (0.00).", "Largest site moment: 0.81 μB (0.80).", "Magnetism: antiferromagnetic, with no net moment. Spins are opposed in 1/3 of the Ir–Ir pairs at 5.61 Å and in 2/3 at 6.02 Å. The spins form alternating (101) layers, 4.8 Å apart. The moments within atomic spheres, whose radii are about 0.4 of each atom's shortest bond and so grow with it, are Ir ±0.81, O ±0.09 μB.", "This is the lowest state found from five collinear starts. On the structure relaxed from parallel spins, rougher runs with fewer k-points give the states these energies in meV per Ir, by the share of Ir–Ir pairs that are opposed: this order (1/3 at 5.61 Å), −9.3; 2/3 at 5.61 Å, −3.2; parallel, 0; all at 5.61 Å, +0.6. With the full k-points, and relaxed only where that promised a gain, this state lies 9.0 meV per Ir below parallel spins. Relaxing this order promised next to no gain, so its structure is the one to which the parallel start relaxed. The list leaves out the state without moments, which lies at +271."], "run_times": {"this_calculation": ["The learned potential PET-OMat, finite-difference Hessian to precondition DFT's relaxation (10 atoms): 12 s on 4 vCPUs (AMD EPYC)."]}}], "notes_on_the_results": {"notes": ["Without a U, the gap in r²SCAN of a compound with moments on an open d shell can be several times too narrow.", "The two runs' gaps are 0.32 eV with the coupling and 0.20 eV without it. The gap with the coupling is given as it stands, so its difference from the ground state's own gap includes the change of PAW data. With the coupling, single spins ended up to 90° from their starting order and axis, so its changes include that.", "With spin–orbit coupling, Ir's spin density can point many ways within each atom, and r²SCAN has no unique form for that. The run with it takes the locally collinear form, which follows the spin's direction at each point. The gap and Ir's spin can depend strongly on that choice, and on the code. The projected form, which is our DFT code's default and takes only the spin along one axis, tends to give narrower gaps, and the multicollinear form wider ones. None is known to be the most accurate. We haven't tested this form's energies or densities of states against another code."]}, "run_times": {"relaxation_and_ground_state": ["The learned potential PET-MAD, first guess at the structure, which DFT may not use (10 atoms): 12 s on 4 vCPUs (AMD EPYC).", "Our DFT code, r²SCAN single point, 5 runs (10 atoms): from 7 s (5×5×5 k-mesh, light settings) to 14 s (6×6×6 k-mesh, spin-polarised, light settings) on 4 vCPUs (AMD EPYC), summing to 52 s.", "Our DFT code, r²SCAN single point, 6 runs (spin-polarised): from 8 s (20 atoms, 81 k-points, light settings) to 41 s (20 atoms, 200 k-points) on 16 vCPUs (AMD EPYC), summing to 1.7 min.", "Our DFT code, r²SCAN relaxation (10 atoms, 7×7×7 k-mesh, spin-polarised, 6 steps): 16 s on 16 vCPUs (AMD EPYC).", "Our DFT code, r²SCAN single point with band energies, 3 runs (20 atoms, 200 k-points, spin-polarised): from 32 s (bands at 39 k-points) to 69 s (bands at 275 k-points) on 16 vCPUs (AMD EPYC), summing to 2.2 min.", "Our DFT code, r²SCAN single point with band energies (20 atoms, 40 k-points, bands at 14 k-points, spin-polarised): 57 s on 16 vCPUs (Intel Xeon).", "Our DFT code, r²SCAN+SOC single point with band energies (20 atoms, 40 k-points, bands at 14 k-points, with a search for the band edges over many further k-points): 12 min on 16 vCPUs (Intel Xeon).", "Together these used 4.8 vCPU-hours."]}}